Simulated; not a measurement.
{"formula": "NbNiGa", "space_group": "P-6m2", "property": "magnetic ground state among collinear orders", "method": {"name": "r²SCAN", "program": "dft", "known_error": "On metals of V to Ni other than oxides and halides in our tests, it told rightly whether a magnet has a net moment or is an antiferromagnet in 82 of 96, made strong magnets' net moments 14% too large on average, and gave moments to 13 of 22 that have no magnetic order. Its competing phases and elements may have used any of our builds. Put on one zero, their energies agreed within 0.13 meV per atom in nine of ten, but about one magnetic run in fifty ended in another state."}, "notes": ["The moments are spins alone, and a site's is that within a sphere whose radius is about 0.4 of its atom's shortest bond.", "Plain r²SCAN's moments in the antiferromagnetic metals that we tested were about right where the measured ones are large, but 1 to 2 μB too high where those are about 2 μB or less. Plain r²SCAN also gives moments, small or large, to many metals that have no magnetic order."], "caution": "Some of these results are doubtful; see the notes after them.", "values": {"magnetic_order": "antiferromagnetic", "kind_of_order_is_decided_in_this_method": false, "net_moment_μB_per_formula_unit": 0.0, "site_moments_μB": {"Ni": [0.35, -0.35]}, "list_of_orders": [{"order": "the ground state's order (spins opposed in 2/3 of the Ni–Ni pairs at 4.15 Å)", "energy_meV_per_magnetic_atom": -1.4}, {"order": "parallel spins (0.2 μB on Ni)", "energy_meV_per_magnetic_atom": 0}, {"order": "no moments", "energy_meV_per_magnetic_atom": 3.5}]}, "structure": {"cell": {"a": 4.153, "c": 2.86}, "sites": [["Nb", "1a", 0, 0, 0], ["Ni", "1d", "1/3", "2/3", 0.5], ["Ga", "1f", "2/3", "1/3", 0.5]], "relaxed_in": "r²SCAN", "starting_structure": "a calculated one from the Alexandria database"}, "ground_state": {"method": "r²SCAN", "program": "dft", "energy_above_hull_meV_per_atom": 83}, "notes_on_the_results": {"notes": ["By their coarse meshes of k-points, the list's energies can be several meV off.", "The crystal lies 83 meV per atom above another structure of this formula, one from Alexandria in space group F-43m.", "The magnetic order is undecided, since the lowest states are too close to rank with confidence. One of them has a net moment of 0.3 μB per formula unit, and the values are for another. Spins are parallel out to 2.86 Å, and opposed in 2/3 of the Ni–Ni pairs at 4.15 Å and in 2/3 at 5.04 Å. The spins form alternating (100) layers, 3.6 Å apart. DFT often gives a metal weak moments that the real one lacks, so this one's may not be real.", "This is the lowest state found from five collinear starts. The list's distances and energies, per Ni, are from rougher runs with fewer k-points, on the structure relaxed from parallel spins. With the two compared states relaxed and with the full k-points, this state lies 3.7 meV per Ni below parallel spins."]}}